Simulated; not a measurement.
{"formula": "GeRuTe", "space_group": "P2_1/c", "property": "refractive index and optical absorption", "method": {"name": "r²SCAN by independent particles, moved to HSE06's gap, without excitons, local fields, phonons or spin–orbit coupling", "program": "dft", "known_error": "In our tests on 54 crystals with direct gaps over 1.2 eV, it missed the refractive index measured below the gap by 3% on average, while Abbe numbers were about a quarter too high, and absorption near the edge was often only half the measured."}, "notes": ["If p, d or f levels of Te form a band edge, spin–orbit coupling mixes them, which can brighten a weak or forbidden transition, though not one that parity forbids, and can shrink the spread between polarisations.", "The onsets share the error of HSE06's gap. In our tests on 13 compounds of Ru, Rh or Os without moments, to which it gave under 2.3 eV, HSE06's gap was always wider than the measured one, by 0.35 eV on average.", "Coordinates of k are in the reciprocal axes of the conventional cell."], "caution": "Some of these results are doubtful; see the notes after them.", "values": {"refractive_index_at_long_wavelengths": 4.32, "electronic_permittivity": 18.7, "refractive_index_at_589_nm": 4.64, "refractive_index_at_589_nm_by_polarisation": {"at 13° from a": 4.24, "at 15° from c": 4.69, "along b": 4.98}, "birefringence_at_long_wavelengths": 0.608, "birefringence_at_589_nm": 0.741, "abbe_number": null, "onset_of_direct_absorption_at_1_per_μm_eV": 1.19, "onset_above_band_gap_eV": 0.41, "onset_of_direct_absorption_at_10_per_μm_eV": 1.47, "direct_absorption_at_589_nm_per_μm": 26, "efficiency_of_an_ideal_solar_cell_0.5_μm_thick_by_direct_absorption_percent": 18.4}, "structure": {"cell": {"a": 6.218, "b": 6.501, "c": 6.538, "beta": 118.25}, "sites": [["Ge", "4e", 0.148, 0.1611, 0.2948], ["Ru", "4e", 0.2465, 0.0013, 0.9922], ["Te", "4e", 0.3361, 0.6213, 0.1601]], "relaxed_in": "r²SCAN", "starting_structure": "a calculated one from the Alexandria database"}, "ground_state": {"method": "r²SCAN", "program": "dft", "energy_above_hull_meV_per_atom": 71, "magnetic_order": "none"}, "notes_on_the_results": {"notes": ["Every transition is moved up by 0.37 eV, which makes the least direct gap 1.00 eV, as in HSE06. The band gap in HSE06 is 0.77 eV, and without phonons nothing is absorbed between the two.", "The transition across r²SCAN's least direct gap, at a point near k = (0.39, 0, 0.24), is forbidden or nearly so: its Kane energy 2|p|²/m is under 0.01 eV. The first transition at that point whose mean Kane energy is 1 eV or more lies 1.67 eV higher.", "Some polarisation reaches 1 per μm at 1.17 eV, and at 1.30 eV all of them do, a spread of 0.13 eV. The first polarisation lies at 39° from c and the last at 26° from a, 75° apart.", "Up to 8 eV, the mean ε₂, smoothed by 0.1 eV, has peaks of 12 at 1.6 eV and 24 at 3.8 eV.", "Light of 589 nm lies above the direct gap, so the index there is the real part of a complex one, which we haven't tested and which can change fast with the wavelength. The mean index rises by 0.2399 from 656 to 486 nm, for an Abbe number of 15.2, which doesn't count, since the crystal absorbs at or near those wavelengths.", "Sunlight (AM1.5G) offers 56.1 mA/cm² above the band gap of 0.77 eV, of which a film 500 nm thick on a mirror, with no reflection at its front, absorbs 41.2 by direct transitions. With only the radiative loss of a perfect absorber with that gap, a film's efficiency would be 18.4%.", "The remaining notes are on the crystal's structure and ground state.", "In r²SCAN, a gap as narrow as this crystal's is often half the real one, or less."]}, "run_times": {"this_property": ["HSE06 single point with band energies (12 atoms, 72 k-points, bands at 9 k-points): 38 s on 16 vCPUs (AMD EPYC).", "HSE06 single point (12 atoms, 72 k-points): 27 s on 16 vCPUs (AMD EPYC).", "r²SCAN single point with independent-particle optics (12 atoms, 144 k-points, 36-point k-mesh for the optics, 158 bands, k·p interpolation between the k-points): 88 s on 4 vCPUs (AMD EPYC).", "r²SCAN single point with independent-particle optics (12 atoms, 144 k-points, 1 k-point for the optics, 38 empty bands): 45 s on 4 vCPUs (AMD EPYC).", "Together these used 26 vCPU-minutes."]}}